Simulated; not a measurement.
{"film": "amorphous In–Ga oxide (In:Ga = 2:1)", "defect": "one added F", "series": "Added F atoms in amorphous In–Ga oxide (In:Ga = 2:1), from site to site", "method": "Plane-wave PAW DFT in our DFT code, at the one k-point (¼, ¼, ¼) and at the film's own fixed lattice. r²SCAN found the structures, with the middle of a smooth cutoff at 330 eV in the searches and then at 540 eV. HSE06, DD-PBE0 and HISS are single points at those structures, at 510 eV. DD-PBE0 has 1/ε∞ = 0.259 of exact exchange, by the film's calculated ε∞, and HISS is a double range-separated hybrid. An even number of electrons was relaxed without spin, and then tested for a lower magnetic state in r²SCAN, but not in the hybrids. \"HSE06, relaxed\" is no single point, but has each structure converged again in HSE06. At each charge DFT relaxed starting structures about the site. Where a first round of those gave a form of the wanted sort, with an even number of electrons, a learned potential proposed more. The lowest form of that sort was taken, which needn't be the lowest in the cell. Where hops were searched, it then settled, step by step, into any lower minimum that it reaches with its charge kept, either over less than 0.2 eV or, if that minimum is no hop away, by a way no higher than its lowest hop. The film wasn't annealed about it. Only the ion F⁻ was searched, between the film's atoms or in the place of an O that it pushes out. The first starts lay within about 3.5 Å of the chosen O, and were followed wherever they relaxed to. A formation energy has the Fermi level at the same method's conduction edge, counts F from ½F₂ at rest, and has Kumagai and Oba's correction for a charge's images. The edges are from a 2×2×2 mesh through Γ. Electrons that spread over more than a quarter of the atoms are the band's, and give no value. Atoms' charges and spins, lengths and harmonic wavenumbers are r²SCAN's, the last with all but the defect's own atoms held. A free energy adds the ideal gases, those atoms' modes and an O₂'s spin states, less the chosen O's three modes for each O of the film that those atoms include or replace, and no other change in the film's vibrations or edges. To see whether the glass itself had relaxed, each of r²SCAN's forms was undone and relaxed, which can miss a gain. A form one hop away wasn't, and may include one. It's the end of a hop that was recorded, and others may end lower. In, Ga and Zn count as bonded to O, F or N within 2.65, 2.35 and 2.5 Å, and to Cl within 0.35 more. Two anions are bonded within 2.1 Å, or 2.3 with Cl. A metal's count of O leaves out an added O₂. Its bond to O is broken or made if it passes that length by 0.15 Å on both sides. Coordinates are in Å from the middle of the defect's anions, or from the O that has most of a lone hole, as are a form's distances to the chosen site and to other forms. The film's change leaves out any atom that is added or taken out, with its bonds.", "film's_making": "The film is modelled by 8 cubic, periodic and stoichiometric cells of 180 atoms, with no surface and no hydrogen of their own. A learned potential cooled each from a melt, at 10 K/ps from 1,900 to 700 K, at no pressure. r²SCAN relaxed the cells to zero pressure, though a cube keeps a shear stress of about 1 GPa, and aged them: it put a vacancy (neutral, and +2) or a proton at each O, or a hydride beside each metal atom, relaxed, undid that and relaxed again, and kept any form that was over 0.04 eV lower with no O–O or metal–metal bond. A wider search can still find lower ones. A sputtered or ALD film isn't made so, and its structure may differ.", "known_errors": "At 30 sites of ten such defects in three compositions, r²SCAN's search was repeated with up to twice the starts and other random shakes. Of their 55 forms, 51 kept their energy within 0.05 eV. The other four differed by 0.3 to 0.5 eV (20 to 35% of r²SCAN's mean gap), two each way, so a search can miss a lower form. In cells four times as large, relaxed again in r²SCAN at the lower cutoff and with no new search, 55 formation energies moved by 0.13 eV, and 39 levels by 0.12 (root mean squares; both about 9% of that gap). Those of charged added O, of two holes and of two trapped electrons moved by up to 0.5. At the same structures, 16 r²SCAN levels differed in VASP by 0.04 eV, and 47 formation energies by 0.08 (root mean squares; 3 and 6% of that gap).", "lab_check": "No energy or level of this defect in an amorphous film was compared with a measurement, so those and their trends with composition are unchecked. In crystals, the enthalpies of making ZnF₂ and GaF₃ from their metals' oxides and F₂, with O₂ given off, were compared with measured ones, at 298 K and with r²SCAN's harmonic modes. HSE06's were 2.5% off (0.05 eV for each F; a root mean square), within our bar of 0.2 eV, r²SCAN's and DD-PBE0's 3%, and HISS's 6%. HSE06's gap of amorphous InGaZnO₄ is 21% under measured ones, and DD-PBE0's and HISS's are 8 to 9% over.", "cell": {"atoms": "In48 Ga24 O108", "side_Å": 13.21, "film's_density_g/cm³": 6.44}, "site": "cell 7, site 164, an O that was chosen at random, apart from its cell's others", "cell's_gap_eV": {"r²SCAN": 1.38, "HSE06": 2.38, "DD-PBE0": 3.15, "HISS": 3.3, "HSE06, relaxed": 2.45}, "calculated_static_permittivity_in_the_correction": 14.8, "charges": [{"charge": "−1", "starting_structures": "45", "it_is": "a fluoride ion", "its_anions": [{"atom": "F", "its_metals_(and_how_many_O_each_has)": "Ga at 1.98 Å (4 O), In at 2.26 Å (6 O)", "Bader_charge_e": -0.8}], "from_the_chosen_site_Å": 6.18, "film's_change": {"furthest_move": "O by 0.32 Å"}, "atoms_within_3.5_Å_xyz": "F 0.00 0.00 0.00; Ga 1.87 -0.16 -0.63; In -1.44 1.10 1.35; O 2.06 -1.13 1.07; O 1.12 0.67 -2.26; O -0.62 2.67 0.19; O -2.76 -0.16 0.23; O 0.88 1.04 2.53; In -2.11 -2.07 -0.14; O -1.16 -2.26 1.65; In -0.10 2.38 -1.88; O -1.08 -2.18 -1.87; O 2.70 1.47 -0.15; Ga 2.34 1.85 1.56; In 0.77 -2.96 1.55", "its_own_atoms'_wavenumbers_cm⁻¹": [356, 242, 207], "formation_energy_eV": {"r²SCAN": -3.01, "HSE06": -2.89, "DD-PBE0": -3.25, "HISS": -3.52, "HSE06, relaxed": -2.93}, "of_which_the_images'_correction_in_r²SCAN_eV": 0.08, "to_add_for_a_free_energy_eV": {"against": "1 bar of F₂", "100 °C": 0.32, "250 °C": 0.44}}], "notes": ["At charge −1, this is the form into which it settled while its hops were searched, 0.11 eV under the first search's lowest in r²SCAN."], "note_on_the_runs": "A run of rough relaxations has up to four, with the time of all and the steps of the longest.", "run_times": ["rough r²SCAN relaxations of a search, in our DFT code, 15 runs (180 to 181 atoms): 98 to 1,211 s each on 4 vCPUs (AMD EPYC, Intel Xeon).", "relaxations with a learned potential, and not DFT (181 atoms): 9 s on one shared H100.", "r²SCAN relaxation and single point, in our DFT code, 3 runs (180 to 181 atoms): 218 to 894 s each on 8 vCPUs (AMD EPYC, Intel Xeon).", "single points in HSE06, DD-PBE0, HISS, with the search for lower states, in our DFT code, 2 runs (181 atoms): 57 to 80 s each on one H100.", "HSE06 relaxation and single point, in our DFT code, 2 runs (181 atoms): 31 to 37 s each on one H100.", "r²SCAN force constants by finite differences, in our DFT code, 3 runs (180 to 181 atoms): 194 to 320 s each on 8 vCPUs (AMD EPYC, Intel Xeon).", "the molecule F₂ in each method, with its modes, in our DFT code (2 atoms): 170 s on 8 vCPUs (AMD EPYC).", "rough r²SCAN relaxations of a search, in our DFT code (180 atoms): 7 s on one H200.", "r²SCAN relaxation and single point, in our DFT code (180 atoms): 15 s on one H200.", "single points in HSE06, DD-PBE0, HISS, with the search for lower states, in our DFT code (180 atoms): 40 s on one H200.", "HSE06 relaxation and single point, in our DFT code (180 atoms): 25 s on one H200.", "single points in r²SCAN, HSE06, DD-PBE0, HISS, with the search for lower states, in our DFT code (180 atoms): 129 s on one H200.", "single points in HSE06, with the search for lower states, in our DFT code (180 atoms): 40 s on one H200."]}